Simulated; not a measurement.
{"formula": "Hf2ZrRh3", "space_group": "P4/mmm", "property": "relaxed structure and formation energy", "method": {"name": "r²SCAN", "program": "dft", "known_error": "On alloys and other crystals with few anions or none in our tests, it missed measured formation enthalpies by 0.05 eV per atom and volumes by 1.5% on average. Its competing phases and elements may have used any of our builds. Put on one zero, their energies agreed within 0.13 meV per atom in nine of ten, but about one magnetic run in fifty ended in another state."}, "notes": ["A learned potential took the relaxation's first steps, and DFT finished it. No distortion of lower symmetry was looked for, except any that an order of spins or orbitals brings, so the crystal may be unstable against one.", "The values with spin–orbit coupling rest on a further run, with no atom moved. All the others leave it out.", "The hull is built from a list of measured and predicted phases of these elements, in the same method. Most of those were relaxed by a learned potential and then loosely by DFT, which in a few left the potential's cell as it was.", "In our tests the cohesive energies of 22 transition metals missed by 0.4 eV per atom on average, and a compound carries its elements' errors in proportion.", "The states at the Fermi level are averaged over about 0.1 eV.", "A label such as Rh1 counts that element's sites, in the structure's order.", "The formation energy is relative to hcp Hf, ω-Zr (lower in r²SCAN than its usual form) and fcc Rh.", "Our list of phases has no other structure of this formula, so none was compared."], "values": {"formation_energy_eV_per_atom": -0.86, "energy_above_hull_meV_per_atom": 74, "cohesive_energy_eV_per_atom": 6.65, "band_gap_eV": 0.0, "states_at_fermi_level_per_eV_per_atom": 0.81, "unenhanced_sommerfeld_coefficient_mJ_per_K2_per_mol_of_atoms": 1.91, "density_g_per_cm3": 12.02, "volume_Å3_per_atom": 17.43, "magnetic_order": "none", "formation_energy_with_spin_orbit_eV_per_atom": -0.866, "band_gap_with_spin_orbit_eV": 0.0, "states_at_fermi_level_with_spin_orbit_per_eV_per_atom": 0.81, "dimensions_of_bonding": 3, "is_polar": false, "nearest_neighbours_Å": {"Hf–Rh": 2.72, "Zr–Rh": 2.97}, "neighbours": {"Hf": "8 Rh (4 at 2.72 and 4 at 2.82 Å), 5 Hf (4 at 3.17 and 1 at 3.42 Å) and 1 Zr at 3.48 Å", "Zr": "8 Rh at 2.97 Å, 4 Zr at 3.17 Å and 2 Hf at 3.48 Å", "Rh1": "8 Hf at 2.82 Å and 6 Rh (4 at 3.17 and 2 at 3.25 Å)", "Rh2": "4 Hf at 2.72 Å, 4 Zr at 2.97 Å and 5 Rh (4 at 3.17 and 1 at 3.25 Å)"}, "lowest_mixture_of_other_formulas": [{"formula": "HfZrRh2", "space_group": "Cmcm", "share_of_atoms": 0.667, "formation_energy_eV_per_atom": -0.929, "structure_is_from": "OQMD"}, {"formula": "HfRh", "space_group": "Cmcm", "share_of_atoms": 0.333, "formation_energy_eV_per_atom": -0.946, "structure_is_by_analogy": true}], "energy_above_that_mixture_meV_per_atom": 74}, "structure": {"cell": {"a": 3.174, "c": 10.383}, "sites": [["Hf", "2g", 0, 0, 0.3355], ["Zr", "1a", 0, 0, 0], ["Rh", "1d", 0.5, 0.5, 0.5], ["Rh", "2h", 0.5, 0.5, 0.1869]], "relaxed_in": "r²SCAN", "before_relaxation": {"source": "a calculated one from the Alexandria database", "space_group": "P4/mmm", "cell": {"a": 3.243, "c": 10.074}, "sites": [["Hf", "2g", 0, 0, 0.3341], ["Zr", "1a", 0, 0, 0], ["Rh", "1d", 0.5, 0.5, 0.5], ["Rh", "2h", 0.5, 0.5, 0.1804]]}}, "notes_on_the_results": {"notes": ["No lower state came from starting with parallel or opposed spins."]}, "run_times": {"relaxation_and_ground_state": ["The learned potential PET-MAD, first guess at the structure, which DFT may not use (6 atoms): 12 s on 4 vCPUs (AMD EPYC).", "r²SCAN single point, 19 runs: from 8 s (6 atoms, 288 k-points, light settings) to 32 s (12 atoms, 144 k-points, spin-polarised, light settings) on 4 vCPUs (AMD EPYC), summing to 5.2 min.", "r²SCAN relaxation (6 atoms, 384 k-points, 7 steps): 20 s on 4 vCPUs (AMD EPYC).", "r²SCAN single point with band energies (6 atoms, 432 k-points, bands at 207 k-points): 17 s on 4 vCPUs (AMD EPYC).", "r²SCAN single point with density of states (6 atoms, 243 k-points, 1,944-point k-mesh for the density of states): 13 s on 4 vCPUs (AMD EPYC).", "r²SCAN+SOC single point with density of states (6 atoms, 243 k-points, 1,944-point k-mesh for the density of states): 19 s on 16 vCPUs (AMD EPYC).", "Together these used 30 vCPU-minutes."]}}